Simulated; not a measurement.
{"formula": "Ca3SnS4", "space_group": "P4/mmm", "property": "surface energy and band edges", "of": {"face": "(1 1 0)", "termination": "Ca3SnS4, with Ca3SnS4 at 2.86 Å beneath it as cut"}, "method": {"name": "r²SCAN on a slab, with HSE06 for the band edges that are marked so", "program": "dft", "known_error": "In our tests on ten faces, ionisation energies were on average 0.4 eV off in HSE06 and 0.8 in r²SCAN, and up to 1.1 and 1.7 too low (MgO), and seven faces' affinities 0.3 and 0.4 eV off on average, and up to 0.9 and 1.2; the surface energy is untested."}, "notes": ["The cut breaks 9.1 Ca–S (2.86 Å) and 3.0 Sn–S (2.86 Å) bonds per nm², for the two new faces together.", "The slab is bare and stoichiometric. A learned potential (PET-OMat) chose its cut and starting positions, from which r²SCAN relaxed it, with its middle held. A reconstruction may have been missed.", "The values leave out spin–orbit coupling."], "caution": "Some of these results are doubtful; see the notes after them.", "structure": {"cell": {"a": 4.05, "c": 11.494}, "sites": [["Ca", "1a", 0, 0, 0], ["Ca", "2h", 0.5, 0.5, 0.2491], ["Sn", "1b", 0, 0, 0.5], ["S", "1c", 0.5, 0.5, 0], ["S", "1d", 0.5, 0.5, 0.5], ["S", "2g", 0, 0, 0.2468]], "relaxed_in": "r²SCAN", "starting_structure": "a calculated one from the Alexandria database", "slab": {"atoms": 48, "thickness_A": 17.2, "surface_cell": {"a": 5.73, "b": 11.49, "gamma": 90.0}}}, "values": {"surface_energy_J_per_m2": 0.39, "ionisation_energy_eV": 3.21, "electron_affinity_eV": 2.65, "ionisation_energy_hse06_eV": 3.34, "electron_affinity_hse06_eV": 2.6, "gap_at_face_eV": 0.55, "tensile_surface_stress_averaged_over_directions_N_per_m": 0.9, "outer_atoms_move_out_from_slab_middle_A": {"Ca": -0.1, "Sn": 0.08, "S": 0.0}}, "ground_state": {"method": "r²SCAN", "program": "dft", "energy_above_hull_meV_per_atom": 34, "magnetic_order": "none"}, "notes_on_the_results": {"notes": ["The final run leaves forces of up to 0.27 eV/Å, so the slab isn't fully relaxed.", "The remaining notes are on the crystal's structure and ground state.", "At its size, the gap in r²SCAN is typically 20 to 40% too narrow, by our tests, and can be under half the real one."]}, "run_times": {"this_property": ["The learned potential PET-OMat, first guess at the structure, which DFT may not use (8 atoms): 9 s on 4 vCPUs (Intel Xeon).", "The learned potential PET-OMat, screening and relaxations of candidate slabs, 3 runs (at most 128 atoms): from 23 s (1 face) to 4.4 min (14 faces) on 16 vCPUs, summing to 5.9 min.", "r²SCAN single point, 16 runs: from 9 s (8 atoms, 75 k-points) to 83 s (32 atoms, 6 k-points, cell with vacuum) on 4 vCPUs (Intel Xeon), summing to 7.8 min.", "r²SCAN single point, 8 runs (cell with vacuum): from 22 s (64 atoms, 3 k-points) to 66 s (96 atoms, 4 k-points) on 16 vCPUs (Intel Xeon), summing to 5.2 min.", "r²SCAN relaxation in a fixed cell, 3 runs (cell with vacuum): from 15 s (8 atoms, 16 k-points, 4 steps) to 35 s (16 atoms, 8 k-points, 5 steps) on 4 vCPUs (Intel Xeon), summing to 80 s.", "r²SCAN relaxation in a fixed cell, 7 runs (cell with vacuum): from 21 s (32 atoms, 6 k-points, 4 steps) to 94 s (96 atoms, 3 k-points, 5 steps) on 16 vCPUs (Intel Xeon), summing to 5.2 min.", "r²SCAN single point with band energies, 5 runs (cell with vacuum): from 15 s (16 atoms, 49 k-points, bands at 23 k-points) to 4.2 min (96 atoms, 4 k-points, bands at 13 k-points) on 16 vCPUs (Intel Xeon), summing to 8.0 min.", "r²SCAN single point with band energies, 2 runs (8 atoms, bands at 1 k-point): 8 s (147 k-points) and 11 s (36 k-points) on 4 vCPUs (Intel Xeon).", "HSE06 single point with band energies (8 atoms, 147 k-points, bands at 4 k-points): 26 s on 16 vCPUs (Intel Xeon).", "HSE06 single point, 5 runs (cell with vacuum): from 20 s (8 atoms, 16 k-points) to 3.8 min (64 atoms, 3 k-points) on 16 vCPUs (Intel Xeon), summing to 6.5 min.", "Together these used 9.0 vCPU-hours.", "These runs were for 5 cuts of its faces together."]}}